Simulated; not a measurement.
{"formula": "RhAuZn", "space_group": "P6_3/mmc", "property": "Bader charges", "method": {"name": "r²SCAN, with Bader's analysis of the density", "program": "our DFT code", "known_error": "In our tests on over 100 crystals, our DFT code's and VASP's mean charges of an element differed by 0.01 e in the median, and by about 0.3 e at most, in perchlorates, where our DFT code's match a calculation with all the electrons."}, "notes": ["A Bader charge is not an oxidation state: in a salt it's usually smaller, and in an alloy it also counts how the atoms share the space.", "Our own script averages the atoms' charges, and gives any maximum of the density on a bond between two like atoms of a non-metal or metalloid to those atoms.", "Electrons between the atoms, as in an electride, count as an atom's unless the density has a maximum there.", "The values leave out spin–orbit coupling."], "structure": {"cell": {"a": 4.381, "c": 5.369}, "sites": [["Rh", "2c", "1/3", "2/3", 0.25], ["Au", "2a", 0, 0, 0], ["Zn", "2d", "1/3", "2/3", 0.75]], "relaxed_in": "r²SCAN", "starting_structure": "a calculated one from the Alexandria database"}, "values": {"mean_charges_e": {"Rh": -0.23, "Au": -0.31, "Zn": 0.54}, "mean_basin_volumes_Å3": {"Rh": 16.2, "Au": 17.6, "Zn": 10.9}}, "ground_state": {"method": "r²SCAN", "program": "our DFT code", "energy_above_hull_meV_per_atom": 91, "magnetic_order": "none"}, "run_times": {"this_property": ["Our DFT code, r²SCAN single point with Bader charges (6 atoms, 1,089 k-points): 12 s on 4 vCPUs (AMD EPYC)."]}}